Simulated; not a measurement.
{"formula": "NaUI6", "space_group": "C2", "property": "electric field gradients and quadrupole couplings", "method": {"name": "r²SCAN+U (U = 1 eV on uranium)", "program": "dft", "known_error": "In our tests on 74 crystals, none a known magnet or with a U, 83 quadrupole couplings lay typically 10% from the measured ones, but small ones can be far off, and in four salts with nearly degenerate d orbitals Fe's Mössbauer splittings were mostly 1.6 to 3 times too large."}, "notes": ["The gradients are for atoms at rest. Vzz is the tensor's principal value of largest size. A coupling is the size of eQVzz/h, for the isotope's tabulated quadrupole moment Q (Stone, IAEA, INDC(NDS)-0833, 2021). A site's number counts its element's sites in the structure's order.", "Spin–orbit coupling is left out, which can move the gradients at and beside U and I. In our tests it moved some heavy elements' by next to nothing, and Bi's in Bi₂Se₃ by over half.", "The gradients are those of the magnetic state, whose order, uneven filling of the orbitals or slight distortion can give a site a gradient or an asymmetry that the structure's symmetry forbids. Where it makes a site's atoms differ, the largest is given. An NQR line leaves out the hyperfine field of that order, which would split it.", "The remaining notes are on the crystal's structure and ground state.", "The ground state's moments on uranium are the spins alone, without the orbital moments that spin–orbit coupling brings. The real moments on uranium, and their order, may be quite different, or they may vanish.", "In our tests on UO₂, CeO₂ and CeF₃, the gap in r²SCAN+U was about 1 to 3 eV too narrow (against the measured gaps in Chen and Kaltsoyannis, J. Phys. Chem. C 126, 11426, 2022; Lukens et al., Chemical Science, 2023; and Itoh et al., Journal of Luminescence, 2009).", "r²SCAN+U can choose the wrong magnetic order, or give one to a crystal that really has none."], "caution": "The crystal's structure or ground state is in some doubt; see the notes after the results.", "structure": {"cell": {"a": 7.672, "b": 13.221, "c": 7.646, "beta": 110.25}, "sites": [["Na", "2a", 0, 0, 0], ["U", "2b", 0, 0.168, 0.5], ["I", "4c", 0.2339, 0.3234, 0.7419], ["I", "4c", 0.2388, 0.0097, 0.737], ["I", "4c", 0.2411, 0.1693, 0.2736]], "relaxed_in": "r²SCAN+U (U = 1 eV on uranium)", "starting_structure": "a calculated one, made by putting other elements into a structure from the Materials Project or the Crystallography Open Database and relaxing it with the learned potential PET-OMat"}, "values": {"sites": {"Na": {"Vzz_1e21_V_per_m2": -0.35, "asymmetry": 0.04, "isotope": "23Na", "quadrupole_coupling_size_MHz": 0.891, "highest_NQR_line_MHz": 0.446}, "U": {"Vzz_1e21_V_per_m2": null}, "I1": {"Vzz_1e21_V_per_m2": 22.7, "asymmetry": 0.04, "Vzz_axis": "along its bonds to Na and U", "isotope": "127I", "quadrupole_coupling_size_MHz": 377, "highest_NQR_line_MHz": 113}, "I2": {"Vzz_1e21_V_per_m2": 19.0, "asymmetry": 0.47, "Vzz_axis": "towards a neighbouring U", "isotope": "127I", "quadrupole_coupling_size_MHz": 316, "highest_NQR_line_MHz": 91.2}, "I3": {"Vzz_1e21_V_per_m2": 19.3, "asymmetry": 0.4, "Vzz_axis": "towards a neighbouring U", "isotope": "127I", "quadrupole_coupling_size_MHz": 321, "highest_NQR_line_MHz": 93.5}}}, "ground_state": {"method": "r²SCAN+U", "program": "dft", "energy_above_hull_meV_per_atom": 35, "magnetic_order": "antiferromagnetic"}, "notes_on_the_results": {"notes": ["In 10²¹ V/m², Vzz comes out as −1.4 (asymmetry 0.40) at U. That isn't given as a value, since the f shell may be partly filled, and this calculation can't be relied on for which of its orbitals are filled.", "By Löwdin's projections, I1's p orbital along the axis of Vzz holds 1.62 electrons, and the two across it 1.80 each on average; I2's p orbital along the axis of Vzz holds 1.62 electrons, and the two across it 1.80 each on average; I3's p orbital along the axis of Vzz holds 1.61 electrons, and the two across it 1.79 each on average. These counts move charge from anions to cations, so they compare only between sites with like neighbours, and to about 0.03 electron. In our tests an imbalance of under 0.2 electron followed the gradient poorly.", "The remaining notes are on the crystal's structure and ground state.", "Another structure of this formula, one built by analogy with a form of BaUI₆, in space group C2/c, lies 17 meV per atom below the crystal.", "The electrons with a U may settle in several states, and this is the lowest that a search found in this cell."]}, "run_times": {"this_property": ["r²SCAN+U single point with electric field gradients (16 atoms, 75 k-points, spin-polarised): 2.2 min on 16 vCPUs (Intel Xeon).", "r²SCAN+U single point (16 atoms, 75 k-points, spin-polarised): 3.4 min on 16 vCPUs (Intel Xeon).", "Together these used 90 vCPU-minutes."]}}